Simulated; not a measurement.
{"formula": "MnTa2(P2O7)3", "space_group": "P2_1/c", "property": "magnetic ground state among collinear orders", "method": {"name": "r²SCAN+U (U = 1.7 eV on Mn)", "program": "dft", "known_error": "On oxides and halides with a U in our tests, it told rightly whether a magnet has a net moment or is an antiferromagnet in 158 of 184, missed measured ordered moments by 0.3 μB on average, and gave an order to 10 of 11 that really have none. Its competing phases and elements may have used any of our builds. Put on one zero, their energies agreed within 0.13 meV per atom in nine of ten, but about one magnetic run in fifty ended in another state."}, "notes": ["The moments are spins alone, and a site's is that within a sphere whose radius is about 0.4 of its atom's shortest bond.", "The values with spin–orbit coupling rest on a further run, with no atom moved and the spins started along c. All the others leave it out.", "This is the lowest state found from eight collinear starts.", "In our tests on oxides of divalent Mn or Ni, the gap in r²SCAN with a U was mostly too narrow, by up to 1.8 eV.", "With spin–orbit coupling a gap in r²SCAN+U is usually too narrow, so it needn't be nearer the real one than the gap without."], "caution": "Some of these results are doubtful; see the notes after them.", "structure": {"cell": {"a": 6.611, "b": 7.967, "c": 16.792, "beta": 112.7}, "sites": [["Mn", "2a", 0, 0, 0], ["Ta", "4e", 0.2961, 0.0217, 0.3335], ["P", "4e", 0.1835, 0.6023, 0.3372], ["P", "4e", 0.2081, 0.111, 0.5175], ["P", "4e", 0.4546, 0.6103, 0.6696], ["O", "2c", 0, 0, 0.5], ["O", "4e", 0.0025, 0.5732, 0.2465], ["O", "4e", 0.1515, 0.5036, 0.4054], ["O", "4e", 0.1814, 0.2224, 0.0499], ["O", "4e", 0.2078, 0.7067, 0.8533], ["O", "4e", 0.2321, 0.1096, 0.4296], ["O", "4e", 0.2778, 0.636, 0.5844], ["O", "4e", 0.3736, 0.5799, 0.7428], ["O", "4e", 0.3805, 0.2428, 0.304], ["O", "4e", 0.4016, 0.0128, 0.5827], ["O", "4e", 0.4037, 0.5543, 0.3251]], "relaxed_in": "r²SCAN+U (U = 1.7 eV on Mn)", "starting_structure": "a calculated one from the Materials Project"}, "values": {"magnetic_order": "ferromagnetic", "kind_of_order_is_decided_in_this_method": false, "net_moment_μB_per_formula_unit": 5.0, "magnetisation_T": 0.14, "site_moments_μB": {"Mn": 4.25}, "with_spin_orbit": {"sizes_of_spin_moments_μB": {"Mn": 4.25}, "net_spin_moment_μB_per_formula_unit": 5.0}, "without_it_on_the_same_k_points": {"sizes_of_spin_moments_μB": {"Mn": 4.25}, "net_spin_moment_μB_per_formula_unit": 5.0}}, "ground_state": {"method": "r²SCAN+U", "program": "dft", "energy_above_hull_meV_per_atom": 0}, "notes_on_the_results": {"notes": ["The lowest orders that were compared lie within 1 meV per magnetic atom of each other, so in this method the crystal would order only below about 10 K, if at all, unless other pairs of spins couple more strongly.", "The magnetic order is undecided, since the lowest states are too close to rank with confidence. One of them has opposed spins and no net moment, and the values are for another.", "The ground state's band edges weren't searched for again with spin–orbit coupling, so its gap with that may be too wide."]}}